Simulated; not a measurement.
{"formula": "Sr2RuGa3", "space_group": "P6_3/mmc", "property": "plasma frequency and Fermi velocity", "method": {"name": "r²SCAN", "program": "The DFT code and BoltzTraP2 26.3.1", "known_error": "In our tests on 28 metals, its plasma frequencies missed the measured ones by 13% in the median and were mostly too high, most of all in the magnets Fe and FeSn, at 1.7 and 2.6 times the measured."}, "notes": ["BoltzTraP2 interpolated the bands from 416 irreducible k-points. The sums over the Fermi surface are at 300 K, without spin–orbit coupling. The plasma frequency is Drude's, unscreened. All electrons are taken to have one mean free path λ, which isn't calculated. Correlations that make electrons heavier are left out."], "structure": {"cell": {"a": 5.85, "c": 8.76}, "sites": [["Sr", "4f", "1/3", "2/3", 0.0485], ["Ru", "2a", 0, 0, 0], ["Ga", "6h", 0.8502, 0.7004, 0.25]], "relaxed_in": "r²SCAN", "starting_structure": "a calculated one from the Alexandria database"}, "values": {"plasma_frequency_eV": 3.02, "rms_fermi_velocity_1e5_m_per_s": 3.66, "resistivity_times_mean_free_path_1e-16_ohm_m2": 21.3, "lowest_plasma_frequency_eV": 2.84, "highest_plasma_frequency_eV": 3.11, "resistivity_times_mean_free_path_along_best_axis_1e-16_ohm_m2": 21.2, "resistivity_times_mean_free_path_along_worst_axis_1e-16_ohm_m2": 21.5}, "ground_state": {"method": "r²SCAN", "program": "dft", "energy_above_hull_meV_per_atom": 63, "magnetic_order": "none"}, "notes_on_the_results": {"notes": ["The plasma frequency is 3.11 eV in the ab plane and 2.84 along c, with a root mean square of 3.02. On their own k-mesh, these sums have 0.57 states per eV and atom at the Fermi level.", "The resistivity times λ is 21.2 × 10⁻¹⁶ Ω m² in the ab plane and 21.5 along c, with a harmonic mean of 21.3."]}, "run_times": {"this_property": ["r²SCAN single point with band energies (12 atoms, 245 k-points, bands at 40 k-points): 16 s on 4 vCPUs (AMD EPYC).", "r²SCAN single point with band energies, 6 runs (12 atoms, 245 k-points): from 9 s (bands at 80 k-points) to 25 s (bands at 320 k-points) on 16 vCPUs (AMD EPYC), summing to 98 s.", "BoltzTraP2, band interpolation and Boltzmann transport, 4 runs (12 atoms, 6 bands): from 3 s (40 irreducible k-points) to 3 s (416 irreducible k-points) on 4 vCPUs (AMD EPYC), summing to 12 s.", "Together these used 28 vCPU-minutes."]}}